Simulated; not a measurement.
{"series": "Exchange of hydroxide, oxide or water for C₂H₄O₂, to give Nb(V) with n × acetate, at a net charge of 0", "what_changes": "the number of ligands, n", "about": "These values are gathered from the members' own records, and the series may have further members that aren't given here. A pair of members is compared in the methods that have both. The methods disagree on it if two put it in opposite orders, each by more than any stated margin, and it's otherwise too close to tell if one is within that margin. Signs are counted likewise. A percentage is null where the mean size is within the margin. Agreement between methods doesn't show that they're right.", "quantities": [{"quantity": "log₁₀ K of exchange, with 12 outer waters", "methods_and_checks": ["Single points in def2-TZVPD and SMD water, with any CCSD(T) in a local approximation (DLPNO) and near its basis limit, on B3LYP-D4's structures and vibrations of the lowest forms that a learned potential proposed, at 25 °C. Any CCSD(T) has ωB97M-V's outer waters. All methods share their arrangements, which scatter by about 6 kJ/mol a solute, so small differences between members may be chance. We found too few measured constants of this sort to check it. As a rough guide, this is the check of our binding constants. Against 553 binding constants that were measured, or follow from measured constants, ωB97M-V's values with 12 outer waters were 2.5 powers of ten off on average (50% of their mean size), with a mean error of +1.8.", "The local approximation can err more for a metal's oxo ions than for other species. On seven such reactions it was within 0.04 eV of canonical CCSD(T) for four, and off by 1.0, 2.2 and 2.3 powers of ten for the rest, the last being for HMnO₄'s pKa with no outer waters, which it puts at −2.0 against the canonical −4.3 (about 50% off)."], "members": [{"member": "n = 1", "note": "[NbO(OH)₃(H₂O)₂] + C₂H₄O₂ ⇌ [NbO(C₂H₃O₂)(OH)₂(H₂O)₂] + H₂O.", "ωB97M-V": 3.0, "PBE0-D3(BJ)": 2.8, "r²SCAN-D4": 2.5, "CCSD(T)": 3.1}, {"member": "n = 2", "note": "[NbO(C₂H₃O₂)(OH)₂(H₂O)₂] + C₂H₄O₂ ⇌ [NbO(C₂H₃O₂)(C₂H₄O₂)(OH)₂(H₂O)] + H₂O.", "ωB97M-V": -0.6, "PBE0-D3(BJ)": -2.0, "r²SCAN-D4": -2.1, "CCSD(T)": -1.2}], "agreement": {"margin": 0.5, "all methods": {"on_each_member's_sign": {"agree": 2, "disagree": 0}, "on_each_pair's_order": {"agree": 1, "disagree": 0}}, "PBE0-D3(BJ) against ωB97M-V": {"on_each_member's_sign": {"agree": 2, "disagree": 0}, "on_each_pair's_order": {"agree": 1, "disagree": 0}, "mean_difference": -0.8, "mean_absolute_difference_as_percent_of_the_mean_size": 44.4, "mean_absolute_difference_in_changes_between_members_as_percent_of_their_mean_size": 33.3}, "r²SCAN-D4 against ωB97M-V": {"on_each_member's_sign": {"agree": 2, "disagree": 0}, "on_each_pair's_order": {"agree": 1, "disagree": 0}, "mean_difference": -1.0, "mean_absolute_difference_as_percent_of_the_mean_size": 55.6, "mean_absolute_difference_in_changes_between_members_as_percent_of_their_mean_size": 27.8}, "CCSD(T) against ωB97M-V": {"on_each_member's_sign": {"agree": 2, "disagree": 0}, "on_each_pair's_order": {"agree": 1, "disagree": 0}, "mean_difference": -0.25, "mean_absolute_difference_as_percent_of_the_mean_size": 19.4, "mean_absolute_difference_in_changes_between_members_as_percent_of_their_mean_size": 19.4}}}, {"quantity": "log₁₀ K of exchange, with no outer waters", "methods_and_checks": ["Single points in def2-TZVPD and SMD water, with any CCSD(T) in a local approximation (DLPNO) and near its basis limit, on B3LYP-D4's structures and vibrations of the lowest forms that a learned potential proposed, at 25 °C. Each species' form was chosen by ωB97M-V, allowing for outer waters, and so needn't be its lowest without them, or in another method. We found too few measured constants of this sort to check it. As a rough guide, this is the check of our binding constants. Against 553 binding constants that were measured, or follow from measured constants, ωB97M-V's values with no outer waters were 9.3 powers of ten off on average (185% of their mean size), with a mean error of +9.3.", "The local approximation can err more for a metal's oxo ions than for other species. On seven such reactions it was within 0.04 eV of canonical CCSD(T) for four, and off by 1.0, 2.2 and 2.3 powers of ten for the rest, the last being for HMnO₄'s pKa with no outer waters, which it puts at −2.0 against the canonical −4.3 (about 50% off)."], "members": [{"member": "n = 1", "note": "[NbO(OH)₃(H₂O)₂] + C₂H₄O₂ ⇌ [NbO(C₂H₃O₂)(OH)₂(H₂O)₂] + H₂O.", "ωB97M-V": 2.0, "PBE0-D3(BJ)": 2.8, "r²SCAN-D4": 2.7, "LC-ωPBE-D3(BJ)": 2.5, "CCSD(T)": 2.1}, {"member": "n = 2", "note": "[NbO(C₂H₃O₂)(OH)₂(H₂O)₂] + C₂H₄O₂ ⇌ [NbO(C₂H₃O₂)(C₂H₄O₂)(OH)₂(H₂O)] + H₂O.", "ωB97M-V": -1.3, "PBE0-D3(BJ)": -1.5, "r²SCAN-D4": -1.5, "LC-ωPBE-D3(BJ)": -1.5, "CCSD(T)": -1.9}], "agreement": {"margin": 0.5, "all methods": {"on_each_member's_sign": {"agree": 2, "disagree": 0}, "on_each_pair's_order": {"agree": 1, "disagree": 0}}, "PBE0-D3(BJ) against ωB97M-V": {"on_each_member's_sign": {"agree": 2, "disagree": 0}, "on_each_pair's_order": {"agree": 1, "disagree": 0}, "mean_difference": 0.3, "mean_absolute_difference_as_percent_of_the_mean_size": 30.3, "mean_absolute_difference_in_changes_between_members_as_percent_of_their_mean_size": 30.3}, "r²SCAN-D4 against ωB97M-V": {"on_each_member's_sign": {"agree": 2, "disagree": 0}, "on_each_pair's_order": {"agree": 1, "disagree": 0}, "mean_difference": 0.25, "mean_absolute_difference_as_percent_of_the_mean_size": 27.3, "mean_absolute_difference_in_changes_between_members_as_percent_of_their_mean_size": 27.3}, "LC-ωPBE-D3(BJ) against ωB97M-V": {"on_each_member's_sign": {"agree": 2, "disagree": 0}, "on_each_pair's_order": {"agree": 1, "disagree": 0}, "mean_difference": 0.15, "mean_absolute_difference_as_percent_of_the_mean_size": 21.2, "mean_absolute_difference_in_changes_between_members_as_percent_of_their_mean_size": 21.2}, "CCSD(T) against ωB97M-V": {"on_each_member's_sign": {"agree": 2, "disagree": 0}, "on_each_pair's_order": {"agree": 1, "disagree": 0}, "mean_difference": -0.25, "mean_absolute_difference_as_percent_of_the_mean_size": 21.2, "mean_absolute_difference_in_changes_between_members_as_percent_of_their_mean_size": 21.2}}}, {"quantity": "the product's shortest bond from the centre to that ligand, in Å", "methods_and_checks": ["B3LYP-D4 in C-PCM water, with no outer waters. Each species' form was chosen by ωB97M-V, allowing for outer waters, and so needn't be its lowest without them, or in another method."], "members": [{"member": "n = 1", "note": "In [NbO(C₂H₃O₂)(OH)₂(H₂O)₂].", "B3LYP-D4": 2.079}, {"member": "n = 2", "note": "In [NbO(C₂H₃O₂)(C₂H₄O₂)(OH)₂(H₂O)].", "B3LYP-D4": 2.109}]}]}